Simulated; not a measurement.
{"formula": "La2O2Te", "space_group": "I4/mmm", "property": "point defect", "of": {"defect": "F on O's site"}, "method": {"name": "HSE06 supercell at one k-point, with the atoms held where r²SCAN left them after a search in PBEsol, and corrected for its size", "program": "VASP 6.6.1, with our DFT code for the band gap and the permittivities, and pydefect 0.10.1 for the correction", "known_error": "Twenty donors' levels were 0.13 eV from measured ones on average, but the eight deeper than 0.1 eV were 0.3 off and the worst 1.2."}, "notes": ["Charges from +1 to −1 were calculated, in a supercell of 60 atoms whose images lie 11.7 Å apart. There, at one mean-value k-point, away from Γ, VASP relaxed seven defect structures with PBEsol, and then, with r²SCAN, the best at each charge that the defect held. A relaxation stops, often at its first step in the second functional, once it is predicted to gain under 4 meV more in the first or 8 meV in the second, and that gain is counted. One that runs out of steps may have up to 50 meV left. The size correction (after Kumagai and Oba) uses a static permittivity of 16 to 24 by axis.", "Only the nearest neighbours are listed, so longer bonds may be left out.", "The remaining notes are on the crystal's structure and ground state.", "The gap in r²SCAN is typically 20 to 30% too narrow, by our tests.", "With spin–orbit coupling a gap in r²SCAN is usually too narrow, so it needn't be nearer the real one than the gap without."], "caution": "Some of these results are doubtful; see the notes after them.", "structure": {"cell": {"a": 4.131, "c": 13.159}, "sites": [["La", "4e", 0, 0, 0.3409], ["O", "4d", 0, 0.5, 0.25], ["Te", "2a", 0, 0, 0]], "relaxed_in": "r²SCAN", "starting_structure": "a measured one from the Crystallography Open Database"}, "values": {"host_band_gap_eV": 2.78, "stable_charges": null, "transition_levels": [{"charges": "+1/0", "above_valence_band_eV": null, "below_conduction_band_eV": null}]}, "ground_state": {"method": "r²SCAN", "program": "our DFT code", "energy_above_hull_meV_per_atom": 0, "magnetic_order": "none"}, "notes_on_the_results": {"notes": ["VASP then ran HSE06 on two of the defect's structures and on the perfect cell, with the atoms held. Those are the states that were stable in r²SCAN or might become so, and the hybrid hasn't tested any other charge. The valence-band top is the perfect cell's highest level, moved by r²SCAN's step from its k-point to the true top, and the gap of 2.8 eV is HSE06's by our DFT code. These values leave out spin–orbit coupling, which narrows the ground state's gap by 0.19 eV.", "The study in r²SCAN has these doubts. At a charge of 0 the electron settles on La, whose empty 4f levels r²SCAN puts too low, so that charge's energy and levels aren't settled. The hybrid ran only on its structures, so a level beside a charge of 0 isn't settled here either.", "As the Fermi level rises through the gap, the defect's charge seems to go from +1 to 0. (+1/0) isn't settled: at a charge of 0, the study in r²SCAN, with self-interaction taken out, traps its electron, and the hybrid binds it less than that study does, and by under 0.6 eV if at all, on a structure from that study. It isn't known whether the defect can turn negative.", "Counting from the valence-band top, the study from r²SCAN's energies, in the same gap, has (+1/0) at 2.39 eV. That study's energy at a charge of 0 isn't plain r²SCAN's, whose self-interaction tends to spread a carrier. The trapped electron's energy is taken from its orbital, as calculated in the same structure without that carrier. Not all of that study's levels are settled.", "At a charge of +1, it has 4 La at 2.51 Å and 4 O at 2.88 Å, where O had 4 La at 2.39 Å and 4 O at 2.92 Å.", "With self-interaction taken out, the study in r²SCAN traps an electron 0.38 eV from the conduction-band bottom, at a charge of 0. Methods can differ by half an eV or more on such a carrier, even on one structure.", "Much of the conduction-band bottom lies on La, whose 4f levels r²SCAN misplaces, so the defect's levels are less sure than usual. At a charge of −1 the extra electrons spread widely from each of the search's usual starting structures that settled in PBEsol, whose conduction band lies too low. A DX centre isn't ruled out.", "These further numbers aren't settled. A state at a charge of 0 isn't counted, since a carrier is bound less than in r²SCAN with its self-interaction taken out. If it is counted, then by HSE06's own states, at +1 and 0, (+1/0) lies 0.13 eV below the conduction-band bottom.", "No starting structure put a second electron into the first one's distortion, so a state with two may lie lower than any here, which would deepen its level or add one.", "HSE06 often makes so wide a gap too narrow, by a few tenths of an eV or, in the widest, by over 2 eV, so levels may lie further from one edge or both than is given, and one just inside the true gap may be missed."]}, "run_times": {"this_property": ["Our DFT code, r²SCAN single point (5 atoms, 100 k-points): 5 s on 4 vCPUs (AMD EPYC).", "Our DFT code, HSE06 single point with band energies (5 atoms, 147 k-points, bands at 4 k-points): 54 s on 16 vCPUs (AMD EPYC).", "Our DFT code, r²SCAN single point with band energies (5 atoms, 147 k-points, bands at 4 k-points): 6 s on 4 vCPUs (AMD EPYC).", "Our DFT code, r²SCAN DFPT Γ-point phonons, permittivity and Born charges with their ground state (5 atoms, 147 k-points, further k-points of its own for the field's response): 46 s on 4 vCPUs (AMD EPYC).", "pydefect, finite-size charge corrections, 10 runs: 2 to 3 s each on 4 vCPUs, summing to 25 s.", "Its runs, timed or not, include those on the perfect crystal, and the semilocal search for the defect's structures."]}}